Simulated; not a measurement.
{"formula": "Mn3Rh3Se8", "space_group": "R-3m", "property": "magnetic ground state among collinear orders", "method": {"name": "r²SCAN", "program": "dft", "known_error": "On metals of V to Ni other than oxides and halides in our tests, it told rightly whether a magnet has a net moment or is an antiferromagnet in 82 of 96, made strong magnets' net moments 14% too large on average, and gave moments to 13 of 22 that have no magnetic order. Its competing phases and elements may have used any of our builds. Put on one zero, their energies agreed within 0.13 meV per atom in nine of ten, but about one magnetic run in fifty ended in another state."}, "notes": ["The moments are spins alone, and a site's is that within a sphere whose radius is about 0.4 of its atom's shortest bond.", "A label such as Mn1 counts that element's sites, in the structure's order.", "The polarisation is averaged over about 0.1 eV.", "Without a U, r²SCAN can turn an insulating sulfide or selenide with moments into a metal, as r²SCAN did GaV₄S₈ in our tests, though most such metals had no gap in HSE06 either.", "r²SCAN can give a metal moments that are too large, or that the real one lacks, and can choose the wrong order."], "caution": "Some of these results are doubtful; see the notes after them.", "values": {"magnetic_order": "ferrimagnetic", "kind_of_order_is_decided_in_this_method": false, "net_moment_μB_per_formula_unit": 4.0, "magnetisation_T": 0.16, "site_moments_μB": {"Mn1": 3.9, "Mn2": [4.13, -4.13], "Se1": [0.04, -0.04], "Se2": [0.01, -0.06]}, "spin_polarisation_at_fermi_level_percent": 100, "whole_band_gap_of_the_insulating_spin_eV": 0.69, "list_of_orders": [{"order": "the ground state's order (spins opposed in half of the Mn1–Mn2 pairs at 4.42 Å and all of the Mn2–Mn2 pairs at 4.46 Å)", "energy_meV_per_magnetic_atom": -39}, {"order": "spins opposed in none of the Mn1–Mn2 pairs at 4.42 Å and all of the Mn2–Mn2 pairs at 4.46 Å", "energy_meV_per_magnetic_atom": -23}, {"order": "spins opposed in 1/3 of the Mn1–Mn2 pairs at 4.42 Å and all of the Mn2–Mn2 pairs at 4.46 Å", "energy_meV_per_magnetic_atom": -21}, {"order": "parallel spins", "energy_meV_per_magnetic_atom": 0}, {"order": "spins opposed in all of the Mn1–Mn2 pairs at 4.42 Å and none of the Mn2–Mn2 pairs at 4.46 Å", "energy_meV_per_magnetic_atom": 0.8}]}, "structure": {"cell": {"a": 7.513, "c": 18.077}, "sites": [["Mn", "3a", 0, 0, 0], ["Mn", "6c", 0, 0, 0.3777], ["Rh", "9d", 0.5, 0, 0.5], ["Se", "6c", 0, 0, 0.2369], ["Se", "18h", 0.1525, 0.8475, 0.0899]], "relaxed_in": "r²SCAN", "starting_structure": "a calculated one from the Alexandria database"}, "ground_state": {"method": "r²SCAN", "program": "dft", "energy_above_hull_meV_per_atom": 30}, "notes_on_the_results": {"notes": ["By their coarse meshes of k-points, the list's energies can be several meV off.", "The magnetic order is undecided, since most of the net moment is that of Mn spins, alone or in chains or layers, on which the other spins' couplings largely cancel, and no order was obtained that differs only in that these alternate. The values are for the one that ends lowest. Spins are opposed in half of the Mn1–Mn2 pairs at 4.41 Å and in all of the Mn2–Mn2 pairs at 4.42 Å.", "This is the lowest state found from ten collinear starts. The list's distances and energies, per Mn, are from rougher runs with fewer k-points, on the structure relaxed from parallel spins. With the two compared states relaxed and with the full k-points, this state lies 42 meV per Mn below parallel spins. The list leaves out further states, from −6.6 up.", "By our own fit to the orders' energies, the couplings compete. So a non-collinear order, which this search leaves out, may be lower.", "It is a half-metal, with its gap in the minority spin."]}}